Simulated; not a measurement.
{"formula": "YZnSn2", "space_group": "P4/nmm", "property": "dilute substitutional solute", "of": {"solute": "Ru"}, "method": {"name": "r²SCAN supercell, relaxed in a fixed cell and corrected for its strain", "program": "dft", "known_error": "In pure non-magnetic metals, plain r²SCAN missed 22 measured heats of solution by 0.13 eV on average and up to 0.5, 32 changes of volume by 0.6 Å³ and up to 3.8, with transition metals' the worst, and 18 bindings with a vacancy by 0.07 eV and up to 0.2, and all three heats at saturation were 0.3 to 0.7 eV too high; no compound was checked."}, "notes": ["One atom of Ru took the place of one of Zn or Sn or Y in a supercell of 48 atoms that repeats every 9.7 Å, and the atoms were relaxed in the fixed cell. Each of four unlike sites was calculated.", "An element's sites are numbered in the order in which the structure lists them.", "The values leave out spin–orbit coupling.", "The remaining notes are on the crystal's structure and ground state.", "r²SCAN puts grey tin, the reference for Sn, about 0.1 eV per atom too far below white tin, the metal (against the real difference in Mehl et al., arXiv:2010.07168). So a metal's formation energy can be about 0.1 eV too high for each Sn atom, as our fit to measured intermetallics also finds, with a wide scatter. That changes its energy above the hull only where elemental Sn is a competing phase."], "structure": {"origin_choice": 2, "cell": {"a": 4.334, "c": 9.9}, "sites": [["Y", "2c", 0.25, 0.25, 0.2497], ["Zn", "2a", 0.75, 0.25, 0], ["Sn", "2b", 0.75, 0.25, 0.5], ["Sn", "2c", 0.25, 0.25, 0.8224]], "relaxed_in": "r²SCAN", "starting_structure": "a calculated one from the Materials Project"}, "values": {"replaces": "Zn", "heat_of_solution_from_its_element_eV": 0.02, "chemical_potential_of_the_replaced_atom_for_that_heat_from_its_element_eV": -0.14, "heat_of_solution_at_saturation_eV": 0.68, "change_of_volume_Å3_per_solute_atom": -1.7}, "ground_state": {"method": "r²SCAN", "program": "dft", "energy_above_hull_meV_per_atom": 32, "magnetic_order": "none"}, "notes_on_the_results": {"notes": ["Its heat of solution on Zn is 0.02 eV, counted from hcp Ru (space group P6_3/mmc). By these energies the host lies above a mixture of other phases, and so can't grow in equilibrium. The conditions that those would set stand in for its growth, and of them the one that favours the solute most is taken, with a chemical potential, counted from the element at 0 K, of −0.14 eV for Zn, in equilibrium with elemental Sn, solid YZnSn from the Materials Project and solid Y₂Sn₅ (structure by analogy). The heat would be 0.95 eV on Sn2, 1.37 eV on Y and 1.39 eV on Sn1, in the growth that favours each. So those differences needn't be site preferences. The Ru prefers the site of Zn to that of Sn2 by 0.93 eV where the host is grown poorest in Zn or Sn, and the site of Zn to that of Sn2 by 0.88 eV where it is poorest in Y. At saturation the heat on Zn is 0.68 eV, with chemical potentials, counted from the elements at 0 K, of −0.61 eV for Ru and −0.09 eV for Zn, in equilibrium with elemental Sn, solid YZnSn from the Materials Project, solid RuZn₆ from OQMD and solid Y₇Ru₆Sn₂₃ (structure by analogy). That heat depends on how stable solid RuZn₆ and solid Y₇Ru₆Sn₂₃ really are, for which only a predicted structure was used. The higher the heat at saturation, the less dissolves. The host lies 32 meV per atom above its competing phases of other formulas, and is taken as level with them for the chemical potentials, which is a convention: setting them by the host and some of those phases could move a heat by many times that much.", "With the Ru on Zn, relaxing moves the nearest atoms: 4 Sn by between 0.15 Å inwards and 0.14 Å outwards; 4 Zn by 0.23 Å inwards on average; 4 Y by 0.03 Å outwards on average. The Ru ends 0.17 Å off the site, and as nearest neighbours has 4 Sn at 2.75 to 2.81 Å, 4 Zn at 2.80 to 2.87 Å and 4 Y at 3.20 to 3.43 Å. By the cell's stress and the host's bulk modulus, each atom of Ru would shrink the crystal by 1.7 Å³, or 7% of a mean atom's volume. The solute is set against the supercell relaxed without it, which lies 0.02 eV above the undistorted crystal. The Ru has next to no moment.", "On Sn2 the Ru would change the volume by −7.6 Å³, ends 0.90 Å off the site, and has 4 Zn at 2.79 to 2.84 Å, 4 Sn at 3.06 to 3.10 Å and 4 Y at 3.09 to 3.13 Å. On Y it would change the volume by −13.3 Å³, ends 0.77 Å off the site, and has 7 Sn at 2.74 to 2.94 Å. On Sn1 it would change the volume by −8.9 Å³, ends 0.56 Å off the site, and has 6 Sn at 2.79 to 2.87 Å and 2 Y at 3.04 Å.", "No site between the atoms was calculated. Each cell was relaxed again after the Ru had been pushed 0.3 Å off its place, so that no symmetry could hold it. That gained no more than 0.02 eV. A lower form may still have been missed. Zero-point motion and the entropy of vibrations are left out."]}, "run_times": {"this_property": ["Choice of a supercell: 2 s on 16 vCPUs (AMD EPYC).", "r²SCAN single point, 15 runs: from 23 s (8 atoms, 864 k-points) to 4.0 min (48 atoms, 144 k-points) on 16 vCPUs (AMD EPYC), summing to 36 min.", "r²SCAN relaxation in a fixed cell, 12 runs (48 atoms, 18 k-points): from 61 s (6 steps) to 4.0 min (11 steps) on 16 vCPUs, summing to 23 min.", "Together these used 16 vCPU-hours.", "Its runs, timed or not, include those on the perfect crystal, but not any shared ones behind its elements' energies and its competing phases."]}}